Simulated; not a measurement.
{"property": "hyperfine couplings of a paramagnetic defect, as ESR and ENDOR would see them", "host": "bixbyite Y₂O₃", "formula": "Y2O3", "defect": "F on a site of O next to N on a site of O", "symbol": "F_O–N_O", "charge": -1, "spin_S": "1/2", "method": "Every coupling is calculated by DFT, and not measured, in the plane-wave PAW program VASP 6.6.1 (a patched build), with the tensors as in Szász, Hornos, Marsman and Gali (Phys. Rev. B 88, 075202). Each is under its method's name: the screened hybrid HSE06; DD-PBE0, an unscreened hybrid with a share of 1/ε∞ = 0.267 of exact exchange (with ε∞ from r²SCAN in our DFT code); the meta-GGA r²SCAN; or the GGA PBEsol. With less exact exchange a trapped carrier tends to spread further. The cell has 160 sites, on r²SCAN's lattice from our DFT code, with the Γ point alone, a cutoff of 400 eV and the PAW files F, N, O and Y_sv. The starting structure and the spin came from an earlier search over sites, shapes and spins, in r²SCAN and HSE06 in our DFT code. HSE06 relaxed it at that spin, aiming at forces under 0.05 eV/Å. Each method was then made self-consistent at that one structure and spin, from HSE06's orbitals. The contact term includes VASP's perturbative term for the core's polarisation at F, N and O, which VASP finds with a GGA's potential in every method. It leaves out the frozen core's polarisation at Y. The calculation is scalar-relativistic, with no spin–orbit coupling, and so has no g shift and no orbital term. It has no vibrations either. Nuclear spins, moments and abundances are from EasySpin's table, after Stone (IAEA INDC(NDS)-0658 and 0650).", "lab_check": "Couplings of a host's own d metal, or of a guest like it, with spin in its d shell are hardly checked, and may be as poor as those of other transition metals. For transition-metal guests' own nuclei, the method missed its check against 28 measured couplings: HSE06's median error in a coupling's size was 39%, with 8 within 30%. DD-PBE0's was 39%, r²SCAN's 51% and PBEsol's 48%. Even the 16 d³ and d⁵ ions of V to Fe, which have little orbital moment, were all too small in size in HSE06, by 30 to 57%. The 5 d⁷ and d⁸ ions of Co, Ni and Cu, whose orbital term is left out, were all too large, by 15 to 216%. For nuclei other than transition-metal guests' own, the method passed its check against 73 measured couplings of 45 centres: HSE06's median error in a coupling's size was 7%, with 65 within 30%. DD-PBE0's was 7%, r²SCAN's 10% and PBEsol's 19%. HSE06's median error in 16 measured quadrupole couplings' sizes was 8%, and 58 of 71 centres had the point group of their source's model. Signs weren't checked, and many of the measured values were read from abstracts or from others' tables. Another 8 measured centres have no finished calculation.", "known_error": "In tests in HSE06 on a few centres, the largest coupling of the atom with the most spin changed by up to 7% in a cell twice as large (5 centres, in SiC, AlN, Si₃N₄ and HfO₂), by up to 3% with a higher cutoff and finer grids (9 centres), and by under 1% when relaxed further (10). In the first two of those tests, weaker couplings changed by up to 11% and 6%. All of those were at the Γ point. For five more centres in smaller cells of InGaZnO₄, In₂O₃ and ZnO, three of them at a mean-value point, the higher cutoff and finer grids changed none by over 4%. In narrower gaps the spin reaches further, and the errors are larger: for Se⁺ in Si, in PBEsol, 512 sites on a mesh changed the nearest Si's coupling by about 20%, and a weaker one by over a factor of two. Each PAW file was tested on a few small radicals or free ions, against all-electron X2C in PySCF in the same functional, with the coupling's operator by our own code. Each isotope below has VASP's error in a for the worst test with s-like spin, and for the worst with pure p or d spin, whose a comes from polarisation alone, where there was such a test. Those errors are percentages of the all-electron HSE06 value, and a positive one lies on the side away from zero. With p or d spin, much of r²SCAN's and PBEsol's difference from HSE06 in a is this error in the core's treatment, so b and the atoms' spins compare the functionals more fairly. The field gradients weren't tested in that way. Quadrupole couplings of B, Zn, Ga, Ge and In may be somewhat off. Searching 61 defects again, with three times the random moves, found a lower state at 7 of their 183 stable charges (4%).", "definitions": "Couplings are for H = S·A·I, with the state's whole spin S, and include the sign of the isotope's magnetic moment. The isotropic part a is the contact term. The axial part b is half of the dipolar principal value of largest size, so an axial tensor has a + 2b along its axis and a − b across it. At g = 2, 28.0 MHz splits a line by 1 mT. Vzz is the electric field gradient's principal value of largest size, and η is |Vxx − Vyy|/|Vzz|. In the methods other than HSE06, b and Vzz are from the principal values whose axes lie nearest to HSE06's. An atom's spin is the net spin, in electrons, of all the space that is nearer to it than to any other atom, so a vacancy's is shared among its neighbours. The parts by angular momentum are those within its PAW sphere, which misses much of a diffuse orbital and can take in some of a neighbour's. Places are in Å from the defect's middle. They and the axes are in the Cartesian frame of the primitive cell below. A small v is a vacancy.", "notes": ["In the search this charge was never the lowest, at any Fermi level in the gap, so it would be seen only out of equilibrium, as after light or irradiation.", "Spin lies in the d shell of Y. Except in high-spin d⁵ and octahedral d³, the missing orbital term can change its couplings by up to a factor of three, or even their sign."], "structure_in_HSE06": {"in_words": "One F lies on a 4-fold site of O, with 4 Y at 2.30 to 2.46 Å, 1 N at 2.87 Å and 2 O at 2.88 to 2.90 Å. One N lies on a 4-fold site of O, with 4 Y at 2.22 to 2.29 Å and 1 F at 2.87 Å. Those two atoms are 2.87 Å apart.", "atoms_as_element_x_y_z_spin": ["F 0.16 -0.31 1.39 0.10", "N -0.16 0.31 -1.39 0.00", "Y -1.19 1.44 -3.00 0.00", "Y 1.45 1.14 -0.11 0.00", "Y -1.27 -1.19 -0.18 0.00", "Y 1.07 -1.16 -2.65 0.00", "Y 1.83 -1.16 2.76 0.14", "Y -1.20 1.47 2.36 0.13", "O -2.66 0.19 1.04 0.00", "O 3.00 0.28 1.39 0.01", "O 2.77 -0.16 -1.52 0.00", "O 0.26 -2.62 -1.07 0.00", "O 0.28 0.18 -4.34 0.00", "O 0.28 2.68 1.06 0.01", "O 0.19 -2.31 3.76 0.05", "O -2.29 2.65 -1.41 0.00"]}, "spin_on_all_atoms_by_element": {"HSE06": {"F": 0.1, "N": 0.0, "O": 0.34, "Y": 0.56}, "DD-PBE0": {"F": 0.1, "N": 0.0, "O": 0.34, "Y": 0.56}, "r²SCAN": {"F": 0.09, "N": 0.0, "O": 0.35, "Y": 0.56}, "PBEsol": {"F": 0.09, "N": 0.0, "O": 0.36, "Y": 0.56}}, "isotopes": {"¹⁹F": {"I": "1/2", "γ/2π_MHz/T": 40.078, "natural_abundance_percent": 100.0, "tests_on_radicals": {"with s-like spin": {"all_electron_a_in_HSE06_MHz": 999, "VASP's_error_percent": {"HSE06": -1, "r²SCAN": 7, "PBEsol": 0}}, "with pure p spin": {"all_electron_a_in_HSE06_MHz": 153, "VASP's_error_percent": {"HSE06": 32, "r²SCAN": 205, "PBEsol": 59}}, "VASP's_error_in_b_in_HSE06_percent": 1}}, "¹⁴N": {"I": "1", "γ/2π_MHz/T": 3.078, "Q_barn": 0.02044, "natural_abundance_percent": 99.632, "tests_on_radicals": {"with s-like spin": {"all_electron_a_in_HSE06_MHz": 127, "VASP's_error_percent": {"HSE06": 2, "r²SCAN": 13, "PBEsol": 5}}, "with pure p spin": {"all_electron_a_in_HSE06_MHz": 26.2, "VASP's_error_percent": {"HSE06": 6, "r²SCAN": 67, "PBEsol": 22}}, "VASP's_error_in_b_in_HSE06_percent": 3}}, "⁸⁹Y": {"I": "1/2", "γ/2π_MHz/T": -2.095, "natural_abundance_percent": 100.0, "tests_on_radicals": {"with pure d spin": "none", "with s-like spin": {"all_electron_a_in_HSE06_MHz": -782, "VASP's_error_percent": {"HSE06": 3, "r²SCAN": 4, "PBEsol": 3}}, "VASP's_error_in_b_in_HSE06_percent": 8}}, "¹⁷O": {"I": "5/2", "γ/2π_MHz/T": -5.774, "Q_barn": -0.0256, "natural_abundance_percent": 0.038, "tests_on_radicals": {"with s-like spin": {"all_electron_a_in_HSE06_MHz": -275, "VASP's_error_percent": {"HSE06": 3, "r²SCAN": 15, "PBEsol": 6}}, "with pure p spin": {"all_electron_a_in_HSE06_MHz": -58.8, "VASP's_error_percent": {"HSE06": 5, "r²SCAN": 69, "PBEsol": 19}}, "VASP's_error_in_b_in_HSE06_percent": 2}}}, "about_the_shells": "No symmetry was imposed on the runs. The approximate point group has those of the crystal's operations that keep the nearby atoms within 0.07 Å (0.2 Å in a flexible network, if its bonds match), and the main spins and their couplings within 15%, in HSE06 or on a mesh if one was run. Spins and tensors are averaged over it, since the supercell and its k-point often have less symmetry than the defect. Where they split like nuclei by more than that, the group found is too low. A shell is the nuclei of one element that lie about as far from the defect's middle and whose principal values match within about 5% of the largest, by symmetry or by chance. Its values are their mean, and its place, neighbours and axis are those of one of them. Only the defect's own atoms, those with the most spin and the most strongly coupled are given, and none that lies nearly as close to the defect's image in the next cell. The values are for one frozen structure, whose spin can be gathered on fewer atoms than ESR finds. A real centre that hops or tunnels between like distortions shows their average, and one on another of the host's sites may differ.", "approximate_point_group": "C1", "shells": [{"nucleus": "¹⁹F", "count": 1, "role": "the defect's own", "place_Å": "0.16 -0.31 1.39", "from_the_nearest_atom_with_the_most_spin_Å": 2.32, "neighbours": "4 Y at 2.30 to 2.46 Å", "spin_on_each_atom": {"HSE06": 0.096, "DD-PBE0": 0.097, "r²SCAN": 0.091, "PBEsol": 0.085}, "spin_in_its_sphere_in_HSE06": {"s": 0.002, "p": 0.011}, "isotropic_a_MHz": {"HSE06": 222, "DD-PBE0": 226, "r²SCAN": 225, "PBEsol": 215}, "core's_part_of_a_in_HSE06_MHz": -15.1, "axial_b_MHz": {"HSE06": 29.2, "DD-PBE0": 29.7, "r²SCAN": 31.8, "PBEsol": 24.0}, "principal_values_in_HSE06_MHz": [280, 194, 191], "axis_of_b_in_HSE06": "0.08 0.39 0.92"}, {"nucleus": "¹⁴N", "count": 1, "role": "the defect's own", "place_Å": "-0.16 0.31 -1.39", "from_the_nearest_atom_with_the_most_spin_Å": 4.83, "neighbours": "4 Y at 2.22 to 2.29 Å", "spin_on_each_atom": {"HSE06": 0.0, "DD-PBE0": 0.0, "r²SCAN": 0.0, "PBEsol": 0.0}, "isotropic_a_MHz": {"HSE06": 0.2, "DD-PBE0": 0.18, "r²SCAN": 0.23, "PBEsol": 0.52}, "core's_part_of_a_in_HSE06_MHz": 0.01, "axial_b_MHz": {"HSE06": 0.04, "DD-PBE0": 0.04, "r²SCAN": 0.03, "PBEsol": 0.03}, "principal_values_in_HSE06_MHz": [0.27, 0.17, 0.15], "quadrupole_coupling_eQVzz/h_MHz": {"HSE06": -0.57, "DD-PBE0": -0.58, "r²SCAN": -0.58, "PBEsol": -0.54}, "η_in_HSE06": 0.82}, {"nucleus": "⁸⁹Y", "count": 1, "role": "the one with the most spin in HSE06", "place_Å": "1.83 -1.16 2.76", "neighbours": "5 O at 2.23 to 2.36 Å and 1 F at 2.32 Å", "spin_on_each_atom": {"HSE06": 0.145, "DD-PBE0": 0.145, "r²SCAN": 0.142, "PBEsol": 0.131}, "spin_in_its_sphere_in_HSE06": {"s": 0.008, "p": 0.025, "d": 0.069, "f": 0.004}, "isotropic_a_MHz": {"HSE06": -33.6, "DD-PBE0": -34.0, "r²SCAN": -31.4, "PBEsol": -35.1}, "axial_b_MHz": {"HSE06": -3.25, "DD-PBE0": -3.32, "r²SCAN": -3.5, "PBEsol": -2.87}, "principal_values_in_HSE06_MHz": [-40.1, -31.0, -29.8], "axis_of_b_in_HSE06": "-0.56 0.75 0.35"}, {"nucleus": "⁸⁹Y", "count": 1, "place_Å": "-1.20 1.47 2.36", "from_the_nearest_atom_with_the_most_spin_Å": 4.02, "neighbours": "5 O at 2.22 to 2.35 Å and 1 F at 2.43 Å", "spin_on_each_atom": {"HSE06": 0.133, "DD-PBE0": 0.133, "r²SCAN": 0.13, "PBEsol": 0.12}, "spin_in_its_sphere_in_HSE06": {"s": 0.007, "p": 0.026, "d": 0.057, "f": 0.005}, "isotropic_a_MHz": {"HSE06": -32.3, "DD-PBE0": -32.7, "r²SCAN": -30.7, "PBEsol": -33.6}, "axial_b_MHz": {"HSE06": -3.44, "DD-PBE0": -3.5, "r²SCAN": -3.74, "PBEsol": -3.01}, "principal_values_in_HSE06_MHz": [-39.2, -29.3, -28.5], "axis_of_b_in_HSE06": "0.72 -0.56 0.41"}, {"nucleus": "⁸⁹Y", "count": 1, "place_Å": "1.37 1.75 5.20", "from_the_nearest_atom_with_the_most_spin_Å": 3.82, "neighbours": "6 O at 2.24 to 2.38 Å", "spin_on_each_atom": {"HSE06": 0.141, "DD-PBE0": 0.141, "r²SCAN": 0.138, "PBEsol": 0.128}, "spin_in_its_sphere_in_HSE06": {"s": 0.006, "p": 0.021, "d": 0.063, "f": 0.004}, "isotropic_a_MHz": {"HSE06": -24.7, "DD-PBE0": -24.9, "r²SCAN": -22.0, "PBEsol": -26.4}, "axial_b_MHz": {"HSE06": -2.84, "DD-PBE0": -2.89, "r²SCAN": -3.01, "PBEsol": -2.53}, "principal_values_in_HSE06_MHz": [-30.4, -22.4, -21.3], "axis_of_b_in_HSE06": "0.49 0.49 0.72"}, {"nucleus": "⁸⁹Y", "count": 1, "place_Å": "-1.13 -1.13 5.20", "from_the_nearest_atom_with_the_most_spin_Å": 3.84, "neighbours": "6 O at 2.28 to 2.34 Å", "spin_on_each_atom": {"HSE06": 0.117, "DD-PBE0": 0.116, "r²SCAN": 0.118, "PBEsol": 0.115}, "spin_in_its_sphere_in_HSE06": {"s": 0.006, "p": 0.012, "d": 0.06, "f": 0.002}, "isotropic_a_MHz": {"HSE06": -26.7, "DD-PBE0": -26.6, "r²SCAN": -24.9, "PBEsol": -33.3}, "axial_b_MHz": {"HSE06": -1.38, "DD-PBE0": -1.42, "r²SCAN": -1.35, "PBEsol": -1.28}, "principal_values_in_HSE06_MHz": [-29.5, -25.4, -25.3], "axis_of_b_in_HSE06": "0.56 0.58 -0.58"}, {"nucleus": "¹⁷O", "count": 1, "place_Å": "-0.24 2.74 3.90", "from_the_nearest_atom_with_the_most_spin_Å": 4.56, "neighbours": "4 Y at 2.21 to 2.30 Å", "spin_on_each_atom": {"HSE06": 0.068, "DD-PBE0": 0.069, "r²SCAN": 0.067, "PBEsol": 0.06}, "spin_in_its_sphere_in_HSE06": {"s": 0.002, "p": 0.014}, "isotropic_a_MHz": {"HSE06": -15.8, "DD-PBE0": -16.2, "r²SCAN": -17.8, "PBEsol": -13.8}, "core's_part_of_a_in_HSE06_MHz": 2.22, "axial_b_MHz": {"HSE06": -3.53, "DD-PBE0": -3.61, "r²SCAN": -3.91, "PBEsol": -2.89}, "principal_values_in_HSE06_MHz": [-22.8, -12.4, -12.1], "axis_of_b_in_HSE06": "-0.29 0.93 0.21", "quadrupole_coupling_eQVzz/h_MHz": {"HSE06": 1.09, "DD-PBE0": 1.11, "r²SCAN": 1.16, "PBEsol": 1.08}, "η_in_HSE06": 0.97}, {"nucleus": "¹⁷O", "count": 1, "place_Å": "2.74 0.18 4.32", "from_the_nearest_atom_with_the_most_spin_Å": 2.25, "neighbours": "4 Y at 2.21 to 2.29 Å", "spin_on_each_atom": {"HSE06": 0.068, "DD-PBE0": 0.069, "r²SCAN": 0.067, "PBEsol": 0.06}, "spin_in_its_sphere_in_HSE06": {"s": 0.002, "p": 0.014}, "isotropic_a_MHz": {"HSE06": -14.4, "DD-PBE0": -14.8, "r²SCAN": -16.5, "PBEsol": -12.4}, "core's_part_of_a_in_HSE06_MHz": 2.3, "axial_b_MHz": {"HSE06": -3.64, "DD-PBE0": -3.73, "r²SCAN": -4.02, "PBEsol": -3.02}, "principal_values_in_HSE06_MHz": [-21.7, -11.0, -10.6], "axis_of_b_in_HSE06": "0.93 -0.21 0.30", "quadrupole_coupling_eQVzz/h_MHz": {"HSE06": 0.85, "DD-PBE0": 0.87, "r²SCAN": 0.9, "PBEsol": 0.8}, "η_in_HSE06": 0.94}], "agreement_between_methods": {"about": "Each is against HSE06. The overlap is 1 − Σ|s − s′|/Σ(|s| + |s′|) over all atoms, and is 1 where their spins are the same. The counts and the mean are over the shells above that have a principal value of 5 MHz or more in HSE06, and the mean is of the changes' sizes, in the principal value whose axis lies nearest to that of HSE06's largest. DD-PBE0 has nearly HSE06's share of exact exchange in this host, so their agreement is little test.", "DD-PBE0": {"overlap_of_the_atoms'_spins": 1.0, "shells_with_the_same_sign_of_a": "7 of 7", "same_strongest_shell": true, "mean_change_in_the_largest_principal_value_percent": 2}, "r²SCAN": {"overlap_of_the_atoms'_spins": 0.98, "shells_with_the_same_sign_of_a": "7 of 7", "same_strongest_shell": true, "mean_change_in_the_largest_principal_value_percent": 7}, "PBEsol": {"overlap_of_the_atoms'_spins": 0.92, "shells_with_the_same_sign_of_a": "7 of 7", "same_strongest_shell": true, "mean_change_in_the_largest_principal_value_percent": 9}}, "host_crystal": {"space_group": "Ia-3", "primitive_cell_Å": ["5.3045 5.3045 5.3045", "5.3045 -5.3045 -5.3045", "-5.3045 5.3045 -5.3045"], "supercell_matrix": [[-1, 1, 0], [0, -1, 1], [1, 2, 1]], "nearest_image_Å": 15}, "run_times": ["a rough start in PBEsol or PBEsol+U, an HSE06 relaxation, and the couplings in HSE06 and then in the three other methods, in VASP (160 atoms): 4,750 s on 32 vCPUs (AMD EPYC)."]}